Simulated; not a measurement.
{"property": "binding of a point defect to a dislocation", "host": "Ge", "host_structure": "diamond-cubic", "dislocation": "Lomer edge dislocation", "burgers_vector": "1/2⟨110⟩, 4.02 Å long", "line": "⟨110⟩", "glide_plane": "{001}", "form": "5/7 ring (rings as seen along the line)", "defect": "interstitial C", "series": ["Interstitials at the Lomer edge dislocation in Ge, by defect", "Interstitial C at the dislocations of Ge, by dislocation", "Interstitial C at the Lomer edge dislocation in diamond-cubic elements, by host"], "definition": "The defect's energy in the perfect crystal less that at its best place found at the core, each over the same cell without it, so that a positive value means attraction. The defect is defined by the atoms added and removed, and may take any shape. The main value has the Fermi level 12% of the way up each method's own gap, which is about as near to the middle as the clean cores stay neutral in HSE06, and on each side the charge that HSE06 makes stable there, among those found. The cores' own bands keep their filling.", "cell": "A periodic cell of 560 atoms, 16.1 Å long along the line, has two straight dislocations of opposite sign. Each lies 20 Å from the nearest other, and the cell was strained to cancel its mean stress, except along the line. One dislocation takes the defect.", "method": "Plane-wave PAW DFT in our DFT code, at 0 K, with no vibrations or spin–orbit coupling. Every run has a cutoff of 330 eV (the middle of its fade, and below the program's default for many elements), with our DFT code's larger frozen core for Ge, and Gaussian smearing of 0.01 eV. r²SCAN relaxed the structures, at its own lattice. The values in HSE06 and a dielectric-dependent r²SCAN hybrid (5.6% exact exchange, which is 1/ε∞ in r²SCAN) are single points on those. Each supercell's energy follows our DFT code's search for lower electronic states, magnetic ones included. The reference is a perfect supercell of 576 atoms with the same length along the line. Forces are under 0.02 eV/Å, at the k-point (¼, ¼, ¼). Charged cells have Kumagai and Oba's correction, with r²SCAN's static permittivity (a mean of 17.7), and the two cells are aligned by the potential at the atoms farthest from the cores. A charge counts only where our own test finds its carriers bound to the defect, and not spread through the cell or along a core. A carrier that only a hybrid's own relaxation would trap is missed.", "search": "At the core the learned potential PET-MAD made 96 relaxations, from unlike hollows and other places and from random leaps. At each charge of the main search another learned potential relaxed 76 starts. In 176 more in all, the interstitial had changed places with a near atom. DFT relaxed 16 structures: the lowest of those, and at other charges its own lowest. The perfect crystal was searched likewise, with 4 in DFT.", "known_errors": "This kind of calculation missed its small check against measurements. In Si, r²SCAN binds neutral O 44% and neutral B 90% more strongly than measured, and neutral Au 53% more weakly, though measurements average over sites. A weaker check of sites, mostly against images of nitride alloys, passed with 9 of 10: in eight cases in GaN, AlN and diamond (four from one experiment) r²SCAN puts the solute on the observed side of the core, as its size alone would, and in GaN it picks the dislocation that gathers more Al, but not the one that gathers more Mg. Binding energies in other hosts, and the charge levels, are unchecked. In 15 repeats, a cell with 1.8 times the atoms changed r²SCAN's binding by 0.025 eV (3%) on average, and by up to 0.08 eV (20%) for a charged dopant in GaAs. In 5, a longer line changed it by 0.016 eV (1%) on average. In 29 random cases, two searches from different seeds, one twice as wide and neither with exchanges of atoms, gave main values within 0.05 eV in 25. For a vacancy and an interstitial in SiC they differed by 0.6 and 0.7 eV (19 and 66%). In 6 cases the energy at some charge differed by over 0.1 eV, so the other charges and the levels are less sure. On 67 bindings in 14 semiconductors, r²SCAN in VASP differed by 0.024 eV (2%) on average, and at most by 0.18 eV (43%), for Cu in InP. That leaves out five in which VASP ended in another spin state, and those in which it gave no value. In 58 tests of r²SCAN, PBEsol and RPBE on small cells, these settings gave forces within 0.5% of those at 600 eV with the default cores.", "doubts": ["Some of these results are doubtful; see the notes after them."], "charge": {"at_the_core": 0, "in_the_perfect_crystal": 1}, "binding_energy_eV": {"r²SCAN": 1.6, "HSE06": 1.63, "dielectric-dependent r²SCAN hybrid": 1.48}, "by_charge": {"+2": {"r²SCAN at the core": "leaves holes in a band", "r²SCAN in the perfect crystal": "not calculated"}, "+1": {"r²SCAN at the core": "3 Ge at 1.89–1.93 Å, 1.0 μB, and metastable, as freeing carriers to a band gains 0.18 eV", "r²SCAN in the perfect crystal": "3 Ge at 1.86–1.95 Å, 1.0 μB"}, "0": {"r²SCAN at the core": "4 Ge at 1.98–2.07 Å, 0.0 μB", "r²SCAN in the perfect crystal": "3 Ge at 1.83–1.92 Å, 0.0 μB", "binding_eV": {"r²SCAN": 1.72, "HSE06": 1.86}}, "−1": {"r²SCAN at the core": "3 Ge at 1.95–1.96 Å, 1.0 μB, but not stable while the clean core is neutral, so the core itself may hold these carriers", "r²SCAN in the perfect crystal": "3 Ge at 1.86–1.89 Å, 1.0 μB, and metastable, as freeing carriers to a band gains 0.11 eV"}, "−2": {"r²SCAN at the core": "3 Ge at 1.90–1.92 Å, 0.0 μB, but not stable while the clean core is neutral, so the core itself may hold these carriers", "r²SCAN in the perfect crystal": "not calculated"}}, "charge_levels": {"about": "Transitions between the charges that count, in eV above the perfect crystal's valence edge, so with no shallow, hydrogen-like ones. HSE06 has only the charges that r²SCAN makes stable in or near its gap, at the core or in the crystal. The core's are given only within the window in which the clean core stays neutral, as judged by the clean array's bands and by opening a bond to trap two carriers.", "HSE06": {"crystal's_gap": 0.77, "in_the_perfect_crystal": {"+1/0": 0.32, "0/−1": 0.7}, "window": [0.05, 0.14], "at_the_core": "none found", "binding_eV_with_the_Fermi_level_at_the_window's_ends": [1.68]}}, "by_place": {"about": "r²SCAN's binding at each unlike place that it relaxed, with the charge 0 there and in the perfect crystal. ", "columns": ["x from the core's middle (Å)", "y", "the clean site's volume (% over the crystal's)", "nearest atoms", "binding (eV)"], "rows": [[5.6, 1.9, "4 Ge at 1.98–2.07 Å", 1.72], [-3.0, -1.2, 9.1, "4 Ge at 2.02–2.08 Å", 1.69], [-5.7, 3.6, -0.7, "3 Ge at 1.85–1.90 Å", 1.46], [0.0, -3.2, 14.2, "3 Ge at 1.85–1.91 Å", 1.2], [-0.9, -2.6, 13.9, "3 Ge at 1.87–1.99 Å", 0.96], [-3.3, 0.8, 4.6, "3 Ge at 1.82–1.99 Å"]]}, "structures_in_r²SCAN": {"about": "Of the main states. Atoms are given in Å from the guest, with z along the line, and at the core y normal to {001}. The crystal's nearest neighbours are 2.46 Å apart. An interstitial's clean site is the six nearest atoms of the clean cell. A Löwdin charge depends on its basis, and suits only a comparison of the two places.", "clean_core": {"period_ang": 4.02, "in_8.03_ang_of_line": {"rings_of_3_4_5_or_7_atoms": {"5": 4, "7": 4}, "atoms_without_their_four_usual_neighbours": {}}, "shortest_and_longest_bonds_ang": {"Ge–Ge": [2.37, 2.69]}, "least_and_greatest_bond_angle_deg": [97, 129]}, "at_the_core": {"ang_from_the_core's_middle": 5.8, "side": "the extra half-plane's (compressed)", "clean_site's_Voronoi_volume_percent_over_the_crystal's": 1.9, "electron's_potential_energy_at_the_clean_site_over_the_far_atoms'_eV": -0.01, "nearest_atoms": "4 Ge at 1.98–2.07 Å", "host_atoms_that_moved_over_0.3_bonds": 1, "Lowdin_charge_e": -0.69, "moment_added_to_the_cell_muB": 0.0, "atoms": ["C 0.00 0.00 0.00", "Ge -1.26 -1.24 0.89", "Ge -0.05 0.95 -1.78", "Ge 1.34 -1.54 -0.11", "Ge 0.10 1.10 1.75", "Ge 3.58 -0.34 -0.05", "Ge -1.77 2.61 1.89", "Ge -1.80 2.60 -1.97", "Ge 0.76 -3.14 1.87", "Ge 1.95 2.46 -2.04", "Ge 2.07 2.56 1.96", "Ge -0.62 -0.35 3.79", "Ge 0.87 -3.18 -2.02", "Ge -3.30 -2.14 -0.11", "Ge -0.60 -0.39 -3.91"]}, "in_the_perfect_crystal": {"nearest_atoms": "3 Ge at 1.86–1.95 Å", "host_atoms_that_moved_over_0.3_bonds": 1, "Lowdin_charge_e": -0.65, "moment_added_to_the_cell_muB": 1.0, "guest's_Hirshfeld_moment_muB": 0.52, "charge_correction_eV": 0.04, "atoms": ["C 0.00 0.00 0.00", "Ge -1.52 1.07 0.00", "Ge 1.57 1.16 0.00", "Ge -0.57 -1.86 0.00", "Ge 0.36 -2.73 -2.08", "Ge 0.36 -2.72 2.09", "Ge 2.69 0.57 -2.08", "Ge 2.69 0.57 2.08", "Ge -2.26 1.60 -2.21", "Ge -2.26 1.60 2.21", "Ge 2.66 -1.88 -2.05", "Ge 2.67 -1.88 2.05", "Ge 1.33 3.71 0.00", "Ge -3.06 -2.50 0.00", "Ge -0.87 0.62 -4.01", "Ge -0.87 0.62 4.01"]}}, "notes_on_the_results": {"doubts": ["In r²SCAN the clean cell would itself take up charge at that Fermi level, so the neutral line isn't the true reference there.", "Our DFT code warned of gap_may_close in HSE06 and the dielectric-dependent r²SCAN hybrid.", "So whatever happens over about 5 Å from a core may owe more to the cell than to a lone dislocation."]}, "run_times": ["r²SCAN relaxation of the host alone in the dipole's cell, with a search for lower electronic states, in our DFT code (560 atoms): 370 s on 32 vCPUs (AMD EPYC).", "a search of a defect's sites and shapes, with the learned potential PET-MAD, 2 runs (560 to 576 atoms): 329 to 341 s each on 16 vCPUs (AMD EPYC, Intel Xeon).", "r²SCAN relaxation of the defect in the dipole's cell, with a search for lower electronic states, in our DFT code, 16 runs (561 atoms): 33 to 135 s each on one H100.", "relaxations with a learned potential, and not DFT, 16 runs (561 to 577 atoms): 6 to 25 s each on one shared H100.", "r²SCAN relaxation of the host after the guest has left, in the dipole's cell, with a search for lower electronic states, in our DFT code, 4 runs (560 atoms): 29 to 33 s each on one H100.", "HSE06 single point of the defect in the dipole's cell, with a search for lower electronic states, in our DFT code, 3 runs (561 atoms): 51 to 78 s each on one H100.", "HSE06 single point of the host alone in the dipole's cell, with a search for lower electronic states, in our DFT code (560 atoms): 45 s on one H200.", "r²SCAN relaxation of carriers that the clean core traps, in the dipole's cell, with a search for lower electronic states, in our DFT code, 2 runs (560 atoms): 383 to 656 s each on 32 vCPUs (AMD EPYC).", "dielectric-dependent r²SCAN hybrid single point of the defect in the dipole's cell, with a search for lower electronic states, in our DFT code (561 atoms): 63 s on one H100.", "dielectric-dependent r²SCAN hybrid single point of the host alone in the dipole's cell, with a search for lower electronic states, in our DFT code (560 atoms): 55 s on one H200.", "r²SCAN relaxation of the host alone in the perfect supercell, with a search for lower electronic states, in our DFT code (576 atoms): 359 s on 32 vCPUs (AMD EPYC).", "r²SCAN relaxation of the defect in the perfect supercell, with a search for lower electronic states, in our DFT code, 4 runs (577 atoms): 35 to 69 s each on one H100.", "HSE06 single point of the defect in the perfect supercell, with a search for lower electronic states, in our DFT code, 3 runs (577 atoms): 53 to 55 s each on one H100.", "HSE06 single point of the host alone in the perfect supercell, with a search for lower electronic states, in our DFT code (576 atoms): 46 s on one H200.", "dielectric-dependent r²SCAN hybrid single point of the defect in the perfect supercell, with a search for lower electronic states, in our DFT code (577 atoms): 64 s on one H100.", "dielectric-dependent r²SCAN hybrid single point of the host alone in the perfect supercell, with a search for lower electronic states, in our DFT code (576 atoms): 62 s on one H200."]}